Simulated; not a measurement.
{"material": "amorphous Hf₈₆La₁₄ oxide", "family": "amorphous high-κ oxides", "design": {"base": "Hf", "second": "La", "second_percent": 14, "third": null, "third_percent": 0, "fourth": null, "fourth_percent": 0, "nitrogen": 0}, "nominal_atomic_percent": {"Hf": 29.35, "La": 4.78, "O": 65.87}, "method": "One cell of this glass, which learned potentials quenched from the melt and DFT then relaxed. One cell's values scatter about the glass's. Springs kept the hot anions from pairing. So fast a quench leaves more disorder than a real glass has, and the composition may really crystallise or unmix. VASP then calculated the cells in r²SCAN+rVV10 at one k-point, without spin. A cell counts as relaxed if no force is over 0.15 eV/Å. A learned potential proposes how the ions follow a strain or a field, and directions in which it slides are pinned. That can leave one cell's modulus a fifth too high. The moduli are Voigt's averages, an upper bound. Neighbours are counted within 1.32 times the cation's usual distance to its three nearest anions, and their means are over the cations. The mean bond length averages each kind of bond's median. The formation energy is from the elements' crystals and molecules, whose runs had their own cutoff and k-meshes, with no correction. The electrons' responses are plain r²SCAN's. The spectrum is of independent electrons on a finer mesh, with the empty bands raised by HSE06's shift. Tauc's line is fitted where α is 30,000 to 200,000 per cm, and no gap is given where it ends well below the cells' lowest transitions. The index is at 633 nm, from ε∞ in a finite field, with that spectrum's dispersion.", "check_against_measurements": {"summary": "Against measurements on dense films and bulk glasses of oxides and oxynitrides, this method's mean error, and its root-mean-square error in a change, were: density 1% low and 5% (45 cases); Young's modulus 18% low and 21% (29 cases); index 1% high and 3% (34 cases); dielectric constant κ 3% low and 37% (76 cases); Tauc gap 13% low and 23% (31 cases, and 1 with no value). Over amorphous materials of all sorts, they were 1% high and 2% for 50 bond lengths, and 1% high and 13% for 53 coordination numbers. No formation energy or thermal conductivity was compared.", "properties": {"density": {"bar": "met", "least_change_taken_as_resolved": "12%"}, "Young's modulus": {"bar": "missed, with an error in a change of 21% (23% among films), against a bar of 11% and 64% for predicting no change", "least_change_taken_as_resolved": "26%"}, "refractive index": {"bar": "missed, with an error in a change of 4.1% among films, against a bar of 3.5% and 19% for predicting no change", "least_change_taken_as_resolved": "7%"}, "dielectric constant κ": {"bar": "missed, with an error in a change of 37% (45% among films), against a bar of 15% and 90% for predicting no change", "least_change_taken_as_resolved": "57%"}, "Tauc gap": {"bar": "missed, with an error in a change of 23%, against a bar of 9% and 39% for predicting no change", "least_change_taken_as_resolved": "26%"}, "mean bond length": {"bar": "missed, with an error in a change of 2.7% among films, against a bar of 2% and 22% for predicting no change", "least_change_taken_as_resolved": "4%"}, "mean coordination number": {"bar": "missed, with an error in a change of 13% (15% among films), against a bar of 10% and 69% for predicting no change", "least_change_taken_as_resolved": "17%"}}}, "atoms_in_the_cell": {"Hf": 29, "La": 4, "O": 64}, "density_g_per_cm3": 9.264, "youngs_modulus_gpa": 163.383, "mean_coordination": 6.697, "mean_bond_length_angstrom": 2.161, "formation_energy_ev_per_atom": -3.781, "static_dielectric_constant": 17.958, "refractive_index": 2.095, "tauc_gap_ev": 5.592, "bulk_modulus_gpa": 149.408, "shear_modulus_gpa": 61.993, "electronic_dielectric_constant": 4.27, "hse06_gap_between_levels_at_gamma_ev": 5.519, "failures": [], "structure_from_the_learned_potential": {"cubic_cell_side_angstrom": 10.679, "positions_angstrom": {"Hf": [[5.441, 9.908, 1.077], [9.439, 0.484, 6.511], [5.949, 2.119, 2.74], [8.302, 3.557, 0.191], [6.821, 8.624, 8.697], [1.972, 6.929, 4.525], [1.626, 2.108, 8.377], [3.987, 7.607, 7.121], [6.722, 6.819, 0.765], [9.185, 3.802, 6.345], [1.233, 9.335, 7.807], [3.573, 10.247, 4.04], [1.377, 5.414, 7.527], [4.269, 4.805, 2.145], [9.858, 2.643, 3.083], [5.176, 7.631, 3.737], [4.754, 2.769, 5.746], [0.781, 4.662, 0.06], [0.41, 10.03, 3.113], [9.402, 7.481, 5.708], [1.67, 3.07, 5.1], [9.04, 6.128, 8.908], [4.144, 0.056, 8.74], [7.973, 9.844, 3.126], [6.248, 0.014, 5.968], [6.625, 5.773, 6.627], [7.144, 1.514, 8.782], [10.07, 7.21, 2.394], [7.501, 4.935, 3.613]], "La": [[2.68, 1.827, 1.146], [10.14, 0.055, 10.577], [4.485, 4.28, 9.261], [2.363, 8.311, 0.477]], "O": [[8.445, 6.128, 2.105], [7.701, 6.648, 4.881], [8.004, 4.796, 7.785], [4.43, 0.666, 2.522], [2.899, 2.669, 6.685], [10.655, 6.581, 4.282], [5.121, 6.718, 5.566], [6.152, 10.612, 9.73], [0.639, 6.435, 1.053], [1.706, 0.069, 4.396], [8.581, 1.66, 10.215], [5.277, 9.369, 7.34], [9.439, 4.2, 4.265], [4.271, 0.549, 5.521], [9.504, 8.727, 3.993], [0.428, 6.273, 9.122], [1.864, 5.057, 5.398], [1.943, 4.116, 9.084], [8.418, 2.116, 7.255], [5.233, 4.283, 6.986], [4.831, 3.001, 1.324], [0.508, 3.469, 7.057], [3.138, 8.745, 8.63], [0.057, 0.566, 8.084], [1.338, 10.437, 1.435], [3.448, 6.301, 3.304], [3.51, 1.928, 9.355], [9.496, 0.651, 2.755], [5.633, 3.984, 3.621], [5.709, 6.916, 8.165], [9.738, 4.266, 9.641], [0.936, 1.949, 10.274], [3.462, 8.419, 4.97], [7.755, 3.193, 2.261], [4.133, 8.802, 2.336], [7.605, 5.399, 10.361], [6.534, 3.089, 9.771], [10.249, 9.192, 6.535], [1.357, 8.225, 2.947], [1.738, 7.52, 6.596], [3.719, 10.312, 0.027], [10.05, 5.822, 6.774], [8.113, 10.589, 5.056], [10.214, 1.944, 5.27], [7.33, 4.174, 5.486], [3.273, 5.959, 7.953], [10.134, 3.638, 1.34], [1.115, 2.545, 3.171], [2.435, 0.267, 7.668], [7.739, 10.323, 7.647], [6.919, 0.457, 1.899], [5.662, 8.284, 10.472], [6.267, 1.71, 4.718], [5.995, 6.135, 2.644], [4.899, 5.762, 0.478], [5.535, 1.417, 7.469], [8.186, 7.784, 9.954], [6.767, 8.505, 2.123], [3.457, 2.987, 4.198], [9.551, 9.031, 1.627], [5.967, 9.431, 4.357], [2.52, 4.294, 1.134], [8.077, 7.447, 7.371], [0.699, 9.027, 9.645]]}}, "structure_relaxed_by_dft": {"cubic_cell_side_angstrom": 10.659, "positions_angstrom": {"Hf": [[5.44, 9.896, 1.07], [9.421, 0.477, 6.5], [5.934, 2.118, 2.75], [8.288, 3.55, 0.188], [6.801, 8.611, 8.679], [1.958, 6.905, 4.516], [1.612, 2.104, 8.356], [3.975, 7.596, 7.096], [6.708, 6.814, 0.759], [9.161, 3.801, 6.338], [1.229, 9.315, 7.8], [3.596, 10.219, 4.039], [1.373, 5.395, 7.494], [4.262, 4.793, 2.14], [9.83, 2.643, 3.075], [5.163, 7.599, 3.727], [4.749, 2.758, 5.755], [0.779, 4.638, 0.054], [0.416, 10.022, 3.141], [9.376, 7.467, 5.692], [1.667, 3.036, 5.073], [9.028, 6.123, 8.894], [4.139, 0.065, 8.712], [7.97, 9.822, 3.106], [6.241, 0.004, 5.956], [6.603, 5.77, 6.624], [7.133, 1.517, 8.764], [10.063, 7.201, 2.383], [7.488, 4.935, 3.604]], "La": [[2.688, 1.81, 1.135], [10.12, 0.049, 10.579], [4.462, 4.273, 9.258], [2.377, 8.297, 0.496]], "O": [[8.427, 6.128, 2.107], [7.668, 6.661, 4.862], [7.989, 4.793, 7.77], [4.439, 0.655, 2.519], [2.895, 2.671, 6.674], [10.619, 6.558, 4.271], [5.096, 6.681, 5.552], [6.143, 10.592, 9.716], [0.653, 6.418, 1.052], [1.726, 0.085, 4.406], [8.565, 1.656, 10.193], [5.269, 9.347, 7.323], [9.422, 4.191, 4.267], [4.269, 0.557, 5.522], [9.516, 8.723, 3.99], [0.428, 6.259, 9.1], [1.854, 5.034, 5.37], [1.926, 4.104, 9.049], [8.397, 2.112, 7.231], [5.237, 4.267, 6.997], [4.834, 2.994, 1.318], [0.504, 3.447, 7.02], [3.132, 8.738, 8.601], [0.061, 0.56, 8.068], [1.335, 10.41, 1.445], [3.435, 6.281, 3.292], [3.494, 1.927, 9.337], [9.483, 0.652, 2.742], [5.624, 3.979, 3.623], [5.687, 6.909, 8.147], [9.716, 4.249, 9.606], [0.919, 1.973, 10.263], [3.452, 8.392, 4.966], [7.742, 3.188, 2.265], [4.119, 8.778, 2.328], [7.598, 5.396, 10.343], [6.529, 3.099, 9.742], [10.23, 9.169, 6.528], [1.347, 8.211, 2.952], [1.727, 7.499, 6.576], [3.715, 10.308, 0.031], [10.024, 5.812, 6.764], [8.102, 10.537, 5.045], [10.194, 1.917, 5.233], [7.311, 4.183, 5.474], [3.263, 5.944, 7.924], [10.108, 3.658, 1.341], [1.113, 2.529, 3.138], [2.43, 0.271, 7.647], [7.731, 10.311, 7.639], [6.915, 0.461, 1.897], [5.643, 8.271, 10.447], [6.27, 1.706, 4.725], [5.979, 6.107, 2.625], [4.881, 5.762, 0.468], [5.517, 1.409, 7.462], [8.17, 7.78, 9.939], [6.739, 8.487, 2.132], [3.464, 2.956, 4.179], [9.502, 9.015, 1.632], [5.911, 9.416, 4.355], [2.525, 4.286, 1.111], [8.056, 7.443, 7.357], [0.699, 9.008, 9.636]]}}, "run_times": ["melt and quench on the learned potential PET-MAD-S 1.6 (with VASP's single points, to correct its pressure), 5 runs (97 to 102 atoms): 3,233 to 7,321 s each on 4 vCPUs (AMD EPYC, Intel Xeon).", "r²SCAN+rVV10 relaxation in VASP, 6 runs (97 to 102 atoms): 365 to 2,176 s each on 16 vCPUs (AMD EPYC, Intel Xeon).", "r²SCAN response to a field in VASP, 4 runs (97 to 102 atoms): 1,762 to 3,338 s each on 16 vCPUs (AMD EPYC, Intel Xeon).", "r²SCAN+rVV10 force constants in VASP, 4 runs (97 to 102 atoms): 677 to 1,213 s each on 16 vCPUs (AMD EPYC, Intel Xeon).", "r²SCAN+rVV10 elastic constants in VASP, 6 runs (97 to 102 atoms): 1,070 to 2,039 s each on 16 vCPUs (AMD EPYC).", "HSE06 levels in VASP, 4 runs (97 to 102 atoms): 234 to 389 s each on 16 vCPUs (AMD EPYC, Intel Xeon).", "r²SCAN optical spectrum in VASP, 4 runs (97 to 102 atoms): 599 to 1,291 s each on 16 vCPUs (AMD EPYC, Intel Xeon).", "melt and quench on the learned potential PET-MAD-S 1.6 (100 atoms): 3,372 s on 4 vCPUs (Intel Xeon)."]}